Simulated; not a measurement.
{"material": "amorphous TiZnO₃ on GaN", "family": "amorphous insulators on GaN and silicon carbide", "design": {"channel": "GaN", "host": "Ti", "guest": "Zn", "share": 0.5, "nitrogen": 0}, "what": "one periodic stack of amorphous TiZnO₃ and GaN(0001), with two interfaces", "formula": "Ga120Ti24Zn24H18N120O81", "method": "Quenched from the melt with the learned potential PET-MAD, and partly relaxed in r²SCAN with the channel's inner planes held. The barriers use this stack's line-up, HSE06 edges for the channel, and dielectric-dependent PBE0 edges for the vibrating glass. The channel is two mirrored halves, whose backs are capped with hydrogen and face each other across a gap.", "check_against_measurements": {"summary": "Barriers for holes were compared with 18 photoemission values from three groups, mostly of simple oxides on GaN. A change of insulator within one group's values was 0.63 eV off, against 1.03 eV for predicting no change, but among the metal oxides alone it was hardly better than predicting no change. Barriers for electrons failed the same check (1.6 eV off, no better than no change), and oxynitrides, the interface's own dipole and the other properties are unchecked.", "properties": {"barrier for holes": {"bar": "missed, with an error in a change of 0.63 eV, where 0.5 was allowed and predicting no change gives 1.03", "least_change_taken_as_resolved": "0.65 eV"}}, "failed": {"barrier for electrons": "an error in a change of 1.63 eV, against a bar of 0.50 and 1.60 for predicting no change"}}, "known_limit": "Against 12 measured cases on GaN and SiC, ten of this method's conduction edges were within about 0.8 eV, as often high as low. MgO's was about 3 eV too low, and that of an oxide of Al and Ti 1.5 eV too high. So a change in the barrier for electrons between insulators was no better than predicting none.", "caveats": ["By our own rule, a cell is partly crystallised if its cations' strongest Bragg peak is over half a perfect crystal's. Glassy ones have 0.15 to 0.4 of it, and some lie between.", "The hybrid's gaps of these glasses can miss those of real films by about 2 eV either way. Silica's is 9.9 eV against a measured 8.9 (Afanas'ev and Stesmans, 2000), and MgO's barriers on GaN are 2.3 eV for holes and 0.1 for electrons, against a measured 1.2 and 2.8 (Supardan and colleagues, 2019)."], "against_photoemission": "This very pair wasn't compared. In the check's TiO₂ on GaN, the insulator's conduction edge over the channel's valence edge is 0.53 eV above one group's measured value, and the barrier for holes is 0.34 eV above one group's measured value. In the check's ZnO on GaN, the barrier for holes is 0.71 eV below one group's measured value. This design may miss by another amount.", "quench_ps": 14.1, "partly_crystallised": false, "strongest_bragg_peak_of_the_cations": 0.278, "barriers_ev": {"electrons": 1.075, "holes": 0.651}, "r2scan_gap_at_one_k_point_ev": 2.286, "largest_force_left_ev_angstrom": 0.106, "structure_from_learned_potential": {"lattice_angstrom": [[9.567, 5.524, 0.0], [-9.567, 5.524, 0.0], [0.0, 0.0, 46.564]], "sites_fractional": [["Ga", 0.9993, 0.4991, 0.6021], ["Ga", 0.1642, 0.8356, 0.6014], ["Ga", 0.997, 0.9994, 0.6044], ["Ga", 0.1656, 0.3356, 0.6006], ["Ga", 0.3352, 0.6681, 0.6024], ["Ga", 0.3329, 0.1689, 0.6016], ["Ga", 0.5004, 0.5035, 0.6016], ["Ga", 0.6642, 0.8332, 0.6032], ["Ga", 0.4974, 0.9988, 0.6024], ["Ga", 0.6658, 0.3375, 0.6034], ["Ga", 0.831, 0.6692, 0.6009], ["Ga", 0.8347, 0.1695, 0.6033], ["N", 0.1669, 0.668, 0.5896], ["N", 0.3327, 0.0017, 0.5883], ["N", 0.1632, 0.1657, 0.5892], ["N", 0.3332, 0.5011, 0.5879], ["N", 0.5007, 0.8346, 0.5884], ["N", 0.4996, 0.336, 0.5884], ["N", 0.6654, 0.6694, 0.588], ["N", 0.8311, 0.0003, 0.5898], ["N", 0.6661, 0.1689, 0.5904], ["N", 0.8334, 0.5027, 0.5889], ["N", 0.9972, 0.8353, 0.5881], ["N", 0.9983, 0.3333, 0.5876], ["Ga", 0.1669, 0.6667, 0.5471], ["Ga", 0.3336, 0.0003, 0.5467], ["Ga", 0.1658, 0.1659, 0.547], ["Ga", 0.3336, 0.5003, 0.5464], ["Ga", 0.5004, 0.8334, 0.5468], ["Ga", 0.5002, 0.3338, 0.5467], ["Ga", 0.6663, 0.6673, 0.5465], ["Ga", 0.8332, 0.9999, 0.5475], ["Ga", 0.6668, 0.1671, 0.5476], ["Ga", 0.8332, 0.5001, 0.5469], ["Ga", 0.9996, 0.8341, 0.5466], ["Ga", 0.9994, 0.333, 0.5463], ["N", 0.0, 0.5, 0.533], ["N", 0.1667, 0.8333, 0.533], ["N", 0.0, 0.0, 0.533], ["N", 0.1667, 0.3333, 0.533], ["N", 0.3333, 0.6667, 0.533], ["N", 0.3333, 0.1667, 0.533], ["N", 0.5, 0.5, 0.533], ["N", 0.6667, 0.8333, 0.533], ["N", 0.5, 0.0, 0.533], ["N", 0.6667, 0.3333, 0.533], ["N", 0.8333, 0.6667, 0.533], ["N", 0.8333, 0.1667, 0.533], ["Ga", 0.0, 0.5, 0.491], ["Ga", 0.1667, 0.8333, 0.491], ["Ga", 0.0, 0.0, 0.491], ["Ga", 0.1667, 0.3333, 0.491], ["Ga", 0.3333, 0.6667, 0.491], ["Ga", 0.3333, 0.1667, 0.491], ["Ga", 0.5, 0.5, 0.491], ["Ga", 0.6667, 0.8333, 0.491], ["Ga", 0.5, 0.0, 0.491], ["Ga", 0.6667, 0.3333, 0.491], ["Ga", 0.8333, 0.6667, 0.491], ["Ga", 0.8333, 0.1667, 0.491], ["N", 0.1667, 0.6667, 0.4773], ["N", 0.3333, 1.0, 0.4773], ["N", 0.1667, 0.1667, 0.4773], ["N", 0.3333, 0.5, 0.4773], ["N", 0.5, 0.8333, 0.4773], ["N", 0.5, 0.3333, 0.4773], ["N", 0.6667, 0.6667, 0.4773], ["N", 0.8333, 1.0, 0.4773], ["N", 0.6667, 0.1667, 0.4773], ["N", 0.8333, 0.5, 0.4773], ["N", 0.0, 0.8333, 0.4773], ["N", 1.0, 0.3333, 0.4773], ["Ga", 0.1667, 0.6667, 0.4352], ["Ga", 0.3333, 1.0, 0.4352], ["Ga", 0.1667, 0.1667, 0.4352], ["Ga", 0.3333, 0.5, 0.4352], ["Ga", 0.5, 0.8333, 0.4352], ["Ga", 0.5, 0.3333, 0.4352], ["Ga", 0.6667, 0.6667, 0.4352], ["Ga", 0.8333, 1.0, 0.4352], ["Ga", 0.6667, 0.1667, 0.4352], ["Ga", 0.8333, 0.5, 0.4352], ["Ga", 0.0, 0.8333, 0.4352], ["Ga", 1.0, 0.3333, 0.4352], ["N", 0.0, 0.5, 0.4215], ["N", 0.1667, 0.8333, 0.4215], ["N", 0.0, 0.0, 0.4215], ["N", 0.1667, 0.3333, 0.4215], ["N", 0.3333, 0.6667, 0.4215], ["N", 0.3333, 0.1667, 0.4215], ["N", 0.5, 0.5, 0.4215], ["N", 0.6667, 0.8333, 0.4215], ["N", 0.5, 0.0, 0.4215], ["N", 0.6667, 0.3333, 0.4215], ["N", 0.8333, 0.6667, 0.4215], ["N", 0.8333, 0.1667, 0.4215], ["Ga", 0.0, 0.5, 0.3795], ["Ga", 0.1667, 0.8333, 0.3795], ["Ga", 0.0, 0.0, 0.3795], ["Ga", 0.1667, 0.3333, 0.3795], ["Ga", 0.3333, 0.6667, 0.3795], ["Ga", 0.3333, 0.1667, 0.3795], ["Ga", 0.5, 0.5, 0.3795], ["Ga", 0.6667, 0.8333, 0.3795], ["Ga", 0.5, 0.0, 0.3795], ["Ga", 0.6667, 0.3333, 0.3795], ["Ga", 0.8333, 0.6667, 0.3795], ["Ga", 0.8333, 0.1667, 0.3795], ["N", 0.1667, 0.6667, 0.3657], ["N", 0.3333, 1.0, 0.3657], ["N", 0.1667, 0.1667, 0.3657], ["N", 0.3333, 0.5, 0.3657], ["N", 0.5, 0.8333, 0.3657], ["N", 0.5, 0.3333, 0.3657], ["N", 0.6667, 0.6667, 0.3657], ["N", 0.8333, 1.0, 0.3657], ["N", 0.6667, 0.1667, 0.3657], ["N", 0.8333, 0.5, 0.3657], ["N", 0.0, 0.8333, 0.3657], ["N", 1.0, 0.3333, 0.3657], ["H", 0.3333, 1.0, 0.3438], ["H", 0.1667, 0.1667, 0.3438], ["H", 0.3333, 0.5, 0.3438], ["H", 0.5, 0.8333, 0.3438], ["H", 0.6667, 0.6667, 0.3438], ["H", 0.6667, 0.1667, 0.3438], ["H", 0.8333, 0.5, 0.3438], ["H", 0.0, 0.8333, 0.3438], ["H", 1.0, 0.3333, 0.3438], ["Ga", 0.9956, 0.4968, 0.0002], ["Ga", 0.1644, 0.8319, 0.9988], ["Ga", 0.9974, 0.0023, 0.9986], ["Ga", 0.1574, 0.3334, 0.0004], ["Ga", 0.3301, 0.6625, 0.9986], ["Ga", 0.3273, 0.1683, 0.0004], ["Ga", 0.4992, 0.4999, 0.0012], ["Ga", 0.666, 0.8334, 0.0002], ["Ga", 0.4941, 0.9992, 0.9999], ["Ga", 0.6625, 0.3322, 0.0001], ["Ga", 0.8288, 0.6686, 0.9985], ["Ga", 0.8289, 0.1655, 0.0027], ["N", 0.1644, 0.6635, 0.0132], ["N", 0.3278, 0.0003, 0.0136], ["N", 0.1623, 0.1683, 0.0136], ["N", 0.3291, 0.4973, 0.0134], ["N", 0.4968, 0.8324, 0.0124], ["N", 0.4962, 0.3325, 0.0141], ["N", 0.6652, 0.6679, 0.0141], ["N", 0.831, 0.9995, 0.0144], ["N", 0.6611, 0.1644, 0.014], ["N", 0.8292, 0.5009, 0.0127], ["N", 0.9976, 0.8346, 0.0123], ["N", 0.9938, 0.3327, 0.0152], ["Ga", 0.1667, 0.6663, 0.0553], ["Ga", 0.3323, 0.9998, 0.0555], ["Ga", 0.166, 0.1667, 0.0556], ["Ga", 0.3327, 0.4999, 0.0555], ["Ga", 0.4996, 0.8331, 0.0552], ["Ga", 0.4995, 0.3331, 0.0559], ["Ga", 0.6672, 0.6671, 0.0559], ["Ga", 0.8336, 0.9997, 0.056], ["Ga", 0.6656, 0.1663, 0.0559], ["Ga", 0.8329, 0.5004, 0.0552], ["Ga", 0.9999, 0.8337, 0.0548], ["Ga", 0.9997, 0.3337, 0.0565], ["N", 0.0, 0.5, 0.0695], ["N", 0.1667, 0.8333, 0.0695], ["N", 0.0, 0.0, 0.0695], ["N", 0.1667, 0.3333, 0.0695], ["N", 0.3333, 0.6667, 0.0695], ["N", 0.3333, 0.1667, 0.0695], ["N", 0.5, 0.5, 0.0695], ["N", 0.6667, 0.8333, 0.0695], ["N", 0.5, 0.0, 0.0695], ["N", 0.6667, 0.3333, 0.0695], ["N", 0.8333, 0.6667, 0.0695], ["N", 0.8333, 0.1667, 0.0695], ["Ga", 0.0, 0.5, 0.1116], ["Ga", 0.1667, 0.8333, 0.1116], ["Ga", 0.0, 0.0, 0.1116], ["Ga", 0.1667, 0.3333, 0.1116], ["Ga", 0.3333, 0.6667, 0.1116], ["Ga", 0.3333, 0.1667, 0.1116], ["Ga", 0.5, 0.5, 0.1116], ["Ga", 0.6667, 0.8333, 0.1116], ["Ga", 0.5, 0.0, 0.1116], ["Ga", 0.6667, 0.3333, 0.1116], ["Ga", 0.8333, 0.6667, 0.1116], ["Ga", 0.8333, 0.1667, 0.1116], ["N", 0.1667, 0.6667, 0.1253], ["N", 0.3333, 1.0, 0.1253], ["N", 0.1667, 0.1667, 0.1253], ["N", 0.3333, 0.5, 0.1253], ["N", 0.5, 0.8333, 0.1253], ["N", 0.5, 0.3333, 0.1253], ["N", 0.6667, 0.6667, 0.1253], ["N", 0.8333, 1.0, 0.1253], ["N", 0.6667, 0.1667, 0.1253], ["N", 0.8333, 0.5, 0.1253], ["N", 0.0, 0.8333, 0.1253], ["N", 1.0, 0.3333, 0.1253], ["Ga", 0.1667, 0.6667, 0.1673], ["Ga", 0.3333, 1.0, 0.1673], ["Ga", 0.1667, 0.1667, 0.1673], ["Ga", 0.3333, 0.5, 0.1673], ["Ga", 0.5, 0.8333, 0.1673], ["Ga", 0.5, 0.3333, 0.1673], ["Ga", 0.6667, 0.6667, 0.1673], ["Ga", 0.8333, 1.0, 0.1673], ["Ga", 0.6667, 0.1667, 0.1673], ["Ga", 0.8333, 0.5, 0.1673], ["Ga", 0.0, 0.8333, 0.1673], ["Ga", 1.0, 0.3333, 0.1673], ["N", 0.0, 0.5, 0.1811], ["N", 0.1667, 0.8333, 0.1811], ["N", 0.0, 0.0, 0.1811], ["N", 0.1667, 0.3333, 0.1811], ["N", 0.3333, 0.6667, 0.1811], ["N", 0.3333, 0.1667, 0.1811], ["N", 0.5, 0.5, 0.1811], ["N", 0.6667, 0.8333, 0.1811], ["N", 0.5, 0.0, 0.1811], ["N", 0.6667, 0.3333, 0.1811], ["N", 0.8333, 0.6667, 0.1811], ["N", 0.8333, 0.1667, 0.1811], ["Ga", 0.0, 0.5, 0.2231], ["Ga", 0.1667, 0.8333, 0.2231], ["Ga", 0.0, 0.0, 0.2231], ["Ga", 0.1667, 0.3333, 0.2231], ["Ga", 0.3333, 0.6667, 0.2231], ["Ga", 0.3333, 0.1667, 0.2231], ["Ga", 0.5, 0.5, 0.2231], ["Ga", 0.6667, 0.8333, 0.2231], ["Ga", 0.5, 0.0, 0.2231], ["Ga", 0.6667, 0.3333, 0.2231], ["Ga", 0.8333, 0.6667, 0.2231], ["Ga", 0.8333, 0.1667, 0.2231], ["N", 0.1667, 0.6667, 0.2369], ["N", 0.3333, 1.0, 0.2369], ["N", 0.1667, 0.1667, 0.2369], ["N", 0.3333, 0.5, 0.2369], ["N", 0.5, 0.8333, 0.2369], ["N", 0.5, 0.3333, 0.2369], ["N", 0.6667, 0.6667, 0.2369], ["N", 0.8333, 1.0, 0.2369], ["N", 0.6667, 0.1667, 0.2369], ["N", 0.8333, 0.5, 0.2369], ["N", 0.0, 0.8333, 0.2369], ["N", 1.0, 0.3333, 0.2369], ["H", 0.3333, 1.0, 0.2588], ["H", 0.1667, 0.1667, 0.2588], ["H", 0.3333, 0.5, 0.2588], ["H", 0.5, 0.8333, 0.2588], ["H", 0.6667, 0.6667, 0.2588], ["H", 0.6667, 0.1667, 0.2588], ["H", 0.8333, 0.5, 0.2588], ["H", 0.0, 0.8333, 0.2588], ["H", 1.0, 0.3333, 0.2588], ["O", 0.0206, 0.1947, 0.6875], ["O", 0.1772, 0.4956, 0.6847], ["Ti", 0.4592, 0.9515, 0.7676], ["O", 0.8323, 0.1683, 0.962], ["Ti", 0.3566, 0.8268, 0.8648], ["Ti", 0.8256, 0.0005, 0.9392], ["O", 0.3408, 0.799, 0.9015], ["O", 0.3598, 0.6626, 0.6415], ["O", 0.7087, 0.2195, 0.7377], ["O", 0.8651, 0.1773, 0.6428], ["Ti", 0.0034, 0.3334, 0.6641], ["Zn", 0.1575, 0.8285, 0.8124], ["O", 0.986, 0.6734, 0.6819], ["Ti", 0.1742, 0.2076, 0.9365], ["Zn", 0.2259, 0.0082, 0.7287], ["O", 0.8433, 0.8768, 0.912], ["Ti", 0.9532, 0.6692, 0.7574], ["Zn", 0.7348, 0.8697, 0.7836], ["O", 0.6591, 0.8243, 0.644], ["Ti", 0.4109, 0.5516, 0.9375], ["Zn", 0.0526, 0.052, 0.7742], ["Zn", 0.191, 0.0866, 0.8326], ["Zn", 0.8173, 0.0056, 0.667], ["O", 0.5335, 0.9987, 0.8589], ["O", 0.5181, 0.5236, 0.9619], ["Zn", 0.1257, 0.2716, 0.7229], ["O", 0.4014, 0.0093, 0.7364], ["O", 0.688, 0.4413, 0.801], ["O", 0.5787, 0.6162, 0.7458], ["Ti", 0.9164, 0.1369, 0.836], ["Ti", 0.6765, 0.6745, 0.664], ["O", 0.0005, 0.0399, 0.9596], ["O", 0.9013, 0.5433, 0.8513], ["Zn", 0.9947, 0.6557, 0.9453], ["O", 0.7063, 0.8534, 0.9608], ["O", 0.4117, 0.716, 0.8409], ["O", 0.5109, 0.5215, 0.6415], ["Ti", 0.6875, 0.1389, 0.8888], ["Zn", 0.5096, 0.1391, 0.8333], ["O", 0.3032, 0.3766, 0.9209], ["O", 0.9779, 0.4649, 0.6408], ["Ti", 0.4801, 0.163, 0.9447], ["O", 0.5096, 0.1609, 0.9062], ["Ti", 0.0149, 0.8388, 0.6669], ["O", 0.4253, 0.4504, 0.794], ["O", 0.9828, 0.2931, 0.7473], ["O", 0.6435, 0.5078, 0.6853], ["O", 0.8094, 0.6985, 0.7685], ["O", 0.1683, 0.3568, 0.6403], ["O", 0.2265, 0.8575, 0.8507], ["O", 0.2962, 0.4415, 0.7351], ["O", 0.8029, 0.4908, 0.7398], ["O", 0.3268, 0.8198, 0.6865], ["O", 0.3419, 0.1779, 0.6412], ["Zn", 0.9982, 0.0281, 0.8908], ["Zn", 0.8378, 0.4932, 0.6639], ["Ti", 0.9017, 0.3971, 0.7303], ["O", 0.8204, 0.8136, 0.6888], ["Zn", 0.5658, 0.0934, 0.7084], ["O", 0.3229, 0.1779, 0.9593], ["Zn", 0.3492, 0.1471, 0.886], ["O", 0.0623, 0.5772, 0.7355], ["Ti", 0.4962, 0.3268, 0.6659], ["O", 0.1605, 0.9895, 0.6872], ["O", 0.6956, 0.0332, 0.916], ["O", 0.4782, 0.6579, 0.6889], ["O", 0.1948, 0.1588, 0.7443], ["O", 0.3419, 0.3503, 0.6799], ["Ti", 0.3238, 0.5018, 0.665], ["O", 0.9459, 0.3268, 0.8283], ["O", 0.6912, 0.2807, 0.8509], ["Zn", 0.147, 0.6573, 0.6964], ["O", 0.5539, 0.6615, 0.9144], ["O", 0.8343, 0.3247, 0.9074], ["O", 0.7449, 0.5727, 0.9036], ["O", 0.3714, 0.1796, 0.8469], ["Ti", 0.8578, 0.5004, 0.8904], ["O", 0.659, 0.3634, 0.6424], ["Zn", 0.7948, 0.1023, 0.7489], ["O", 0.0446, 0.8339, 0.7376], ["Zn", 0.1633, 0.1586, 0.6663], ["O", 0.3806, 0.7329, 0.7464], ["O", 0.1463, 0.8542, 0.64], ["O", 0.6252, 0.9536, 0.767], ["Zn", 0.3745, 0.5739, 0.8132], ["O", 0.1905, 0.5012, 0.7931], ["O", 0.0105, 0.6159, 0.9062], ["Ti", 0.9535, 0.3127, 0.94], ["O", 0.3266, 0.8434, 0.7919], ["O", 0.9908, 0.9929, 0.6444], ["O", 0.7705, 0.9808, 0.8198], ["O", 0.3451, 0.6565, 0.9584], ["O", 0.6309, 0.9755, 0.6887], ["O", 0.8488, 0.3585, 0.7837], ["Zn", 0.8668, 0.8368, 0.7294], ["O", 0.6277, 0.2996, 0.9613], ["Ti", 0.0196, 0.3487, 0.7902], ["Zn", 0.3287, 0.0007, 0.6627], ["Zn", 0.3234, 0.8134, 0.941], ["O", 0.4672, 0.9624, 0.6412], ["O", 0.1638, 0.805, 0.9601], ["O", 0.8199, 0.6853, 0.6412], ["Zn", 0.6358, 0.4935, 0.7253], ["O", 0.4649, 0.0018, 0.9601], ["O", 0.1847, 0.0985, 0.9073], ["O", 0.0424, 0.6644, 0.789], ["O", 0.832, 0.6727, 0.9583], ["Ti", 0.4283, 0.6181, 0.7294], ["O", 0.0264, 0.1918, 0.7981], ["O", 0.89, 0.3698, 0.6921], ["Zn", 0.2086, 0.6575, 0.7699], ["O", 0.9761, 0.4703, 0.9601], ["O", 0.8178, 0.1275, 0.8677], ["O", 0.6214, 0.701, 0.806], ["Ti", 0.816, 0.4032, 0.8265], ["O", 0.4868, 0.1889, 0.6869], ["O", 0.5319, 0.3451, 0.7531], ["O", 0.5415, 0.1367, 0.7905], ["O", 0.8741, 0.9795, 0.7535], ["O", 0.1211, 0.9736, 0.8005], ["O", 0.1254, 0.3325, 0.9609], ["Ti", 0.4768, 0.8371, 0.6683], ["Zn", 0.3447, 0.3237, 0.762], ["Ti", 0.7271, 0.6917, 0.9269], ["O", 0.0399, 0.093, 0.8526], ["Ti", 0.6531, 0.2999, 0.7707], ["O", 0.9944, 0.1831, 0.9181], ["Zn", 0.5944, 0.8731, 0.8359], ["Ti", 0.6181, 0.5631, 0.786]]}, "structure_after_r2scan": {"lattice_angstrom": [[9.567, 5.524, 0.0], [-9.567, 5.524, 0.0], [0.0, 0.0, 46.564]], "sites_fractional": [["Ga", 0.001, 0.4983, 0.6023], ["Ga", 0.1653, 0.8344, 0.6015], ["Ga", 0.9982, 0.9983, 0.6046], ["Ga", 0.1676, 0.3356, 0.6007], ["Ga", 0.3371, 0.6677, 0.6026], ["Ga", 0.3344, 0.1681, 0.6022], ["Ga", 0.502, 0.5029, 0.6019], ["Ga", 0.6656, 0.8324, 0.6034], ["Ga", 0.4991, 0.9981, 0.6026], ["Ga", 0.6672, 0.3369, 0.6038], ["Ga", 0.8327, 0.6685, 0.6013], ["Ga", 0.8369, 0.1692, 0.6035], ["N", 0.1686, 0.6673, 0.5896], ["N", 0.3341, 0.0011, 0.5886], ["N", 0.1649, 0.1651, 0.5896], ["N", 0.3353, 0.5012, 0.588], ["N", 0.5023, 0.8341, 0.5885], ["N", 0.5009, 0.3352, 0.5887], ["N", 0.6672, 0.6689, 0.5883], ["N", 0.8327, 0.9997, 0.5899], ["N", 0.6679, 0.1686, 0.5906], ["N", 0.8347, 0.5018, 0.5891], ["N", 0.9986, 0.8347, 0.5884], ["N", 0.0002, 0.3329, 0.5877], ["Ga", 0.1671, 0.6666, 0.5472], ["Ga", 0.3337, 0.0003, 0.5468], ["Ga", 0.166, 0.1658, 0.5472], ["Ga", 0.3339, 0.5004, 0.5465], ["Ga", 0.5007, 0.8334, 0.5469], ["Ga", 0.5003, 0.3337, 0.547], ["Ga", 0.6666, 0.6674, 0.5466], ["Ga", 0.8333, 0.9998, 0.5476], ["Ga", 0.6671, 0.1671, 0.5477], ["Ga", 0.8334, 0.5001, 0.5471], ["Ga", 0.9996, 0.834, 0.5468], ["Ga", 0.9996, 0.333, 0.5464], ["N", 0.0, 0.5, 0.533], ["N", 0.1667, 0.8333, 0.533], ["N", 0.0, 0.0, 0.533], ["N", 0.1667, 0.3333, 0.533], ["N", 0.3333, 0.6667, 0.533], ["N", 0.3333, 0.1667, 0.533], ["N", 0.5, 0.5, 0.533], ["N", 0.6667, 0.8333, 0.533], ["N", 0.5, 0.0, 0.533], ["N", 0.6667, 0.3333, 0.533], ["N", 0.8333, 0.6667, 0.533], ["N", 0.8333, 0.1667, 0.533], ["Ga", 0.0, 0.5, 0.491], ["Ga", 0.1667, 0.8333, 0.491], ["Ga", 0.0, 0.0, 0.491], ["Ga", 0.1667, 0.3333, 0.491], ["Ga", 0.3333, 0.6667, 0.491], ["Ga", 0.3333, 0.1667, 0.491], ["Ga", 0.5, 0.5, 0.491], ["Ga", 0.6667, 0.8333, 0.491], ["Ga", 0.5, 0.0, 0.491], ["Ga", 0.6667, 0.3333, 0.491], ["Ga", 0.8333, 0.6667, 0.491], ["Ga", 0.8333, 0.1667, 0.491], ["N", 0.1667, 0.6667, 0.4773], ["N", 0.3333, 1.0, 0.4773], ["N", 0.1667, 0.1667, 0.4773], ["N", 0.3333, 0.5, 0.4773], ["N", 0.5, 0.8333, 0.4773], ["N", 0.5, 0.3333, 0.4773], ["N", 0.6667, 0.6667, 0.4773], ["N", 0.8333, 1.0, 0.4773], ["N", 0.6667, 0.1667, 0.4773], ["N", 0.8333, 0.5, 0.4773], ["N", 0.0, 0.8333, 0.4773], ["N", 1.0, 0.3333, 0.4773], ["Ga", 0.1667, 0.6667, 0.4352], ["Ga", 0.3333, 1.0, 0.4352], ["Ga", 0.1667, 0.1667, 0.4352], ["Ga", 0.3333, 0.5, 0.4352], ["Ga", 0.5, 0.8333, 0.4352], ["Ga", 0.5, 0.3333, 0.4352], ["Ga", 0.6667, 0.6667, 0.4352], ["Ga", 0.8333, 1.0, 0.4352], ["Ga", 0.6667, 0.1667, 0.4352], ["Ga", 0.8333, 0.5, 0.4352], ["Ga", 0.0, 0.8333, 0.4352], ["Ga", 1.0, 0.3333, 0.4352], ["N", 0.0, 0.5, 0.4215], ["N", 0.1667, 0.8333, 0.4215], ["N", 0.0, 0.0, 0.4215], ["N", 0.1667, 0.3333, 0.4215], ["N", 0.3333, 0.6667, 0.4215], ["N", 0.3333, 0.1667, 0.4215], ["N", 0.5, 0.5, 0.4215], ["N", 0.6667, 0.8333, 0.4215], ["N", 0.5, 0.0, 0.4215], ["N", 0.6667, 0.3333, 0.4215], ["N", 0.8333, 0.6667, 0.4215], ["N", 0.8333, 0.1667, 0.4215], ["Ga", 0.0, 0.5, 0.3795], ["Ga", 0.1667, 0.8333, 0.3795], ["Ga", 0.0, 0.0, 0.3795], ["Ga", 0.1667, 0.3333, 0.3795], ["Ga", 0.3333, 0.6667, 0.3795], ["Ga", 0.3333, 0.1667, 0.3795], ["Ga", 0.5, 0.5, 0.3795], ["Ga", 0.6667, 0.8333, 0.3795], ["Ga", 0.5, 0.0, 0.3795], ["Ga", 0.6667, 0.3333, 0.3795], ["Ga", 0.8333, 0.6667, 0.3795], ["Ga", 0.8333, 0.1667, 0.3795], ["N", 0.1667, 0.6667, 0.3657], ["N", 0.3333, 1.0, 0.3657], ["N", 0.1667, 0.1667, 0.3657], ["N", 0.3333, 0.5, 0.3657], ["N", 0.5, 0.8333, 0.3657], ["N", 0.5, 0.3333, 0.3657], ["N", 0.6667, 0.6667, 0.3657], ["N", 0.8333, 1.0, 0.3657], ["N", 0.6667, 0.1667, 0.3657], ["N", 0.8333, 0.5, 0.3657], ["N", 0.0, 0.8333, 0.3657], ["N", 1.0, 0.3333, 0.3657], ["H", 0.3333, 1.0, 0.3438], ["H", 0.1667, 0.1667, 0.3438], ["H", 0.3333, 0.5, 0.3438], ["H", 0.5, 0.8333, 0.3438], ["H", 0.6667, 0.6667, 0.3438], ["H", 0.6667, 0.1667, 0.3438], ["H", 0.8333, 0.5, 0.3438], ["H", 0.0, 0.8333, 0.3438], ["H", 1.0, 0.3333, 0.3438], ["Ga", 0.9989, 0.4958, 0.0004], ["Ga", 0.1684, 0.8316, 0.9986], ["Ga", 0.0019, 0.003, 0.9988], ["Ga", 0.1614, 0.3331, 0.0004], ["Ga", 0.3343, 0.6623, 0.9986], ["Ga", 0.3313, 0.1681, 0.0002], ["Ga", 0.5012, 0.4991, 0.002], ["Ga", 0.6706, 0.8339, 0.0001], ["Ga", 0.4977, 0.9989, 0.0002], ["Ga", 0.6656, 0.332, 0.0002], ["Ga", 0.8325, 0.6679, 0.9982], ["Ga", 0.8324, 0.1652, 0.0023], ["N", 0.1679, 0.6632, 0.0132], ["N", 0.3311, 0.0001, 0.0136], ["N", 0.1669, 0.1688, 0.0138], ["N", 0.3319, 0.4974, 0.0138], ["N", 0.5009, 0.8324, 0.0125], ["N", 0.4996, 0.3319, 0.0144], ["N", 0.6689, 0.6677, 0.014], ["N", 0.8351, 0.0, 0.0145], ["N", 0.6649, 0.1645, 0.014], ["N", 0.8326, 0.5007, 0.0128], ["N", 0.0012, 0.8342, 0.0122], ["N", 0.9971, 0.3318, 0.0152], ["Ga", 0.1672, 0.6664, 0.0552], ["Ga", 0.3325, 0.9999, 0.0555], ["Ga", 0.1666, 0.1669, 0.0556], ["Ga", 0.3327, 0.4998, 0.0557], ["Ga", 0.5001, 0.8331, 0.0551], ["Ga", 0.4997, 0.3328, 0.056], ["Ga", 0.6678, 0.6673, 0.0557], ["Ga", 0.834, 0.9998, 0.0559], ["Ga", 0.6661, 0.1663, 0.0559], ["Ga", 0.8332, 0.5005, 0.0552], ["Ga", 0.0003, 0.8336, 0.0547], ["Ga", 0.0, 0.3335, 0.0564], ["N", 0.0, 0.5, 0.0695], ["N", 0.1667, 0.8333, 0.0695], ["N", 0.0, 0.0, 0.0695], ["N", 0.1667, 0.3333, 0.0695], ["N", 0.3333, 0.6667, 0.0695], ["N", 0.3333, 0.1667, 0.0695], ["N", 0.5, 0.5, 0.0695], ["N", 0.6667, 0.8333, 0.0695], ["N", 0.5, 0.0, 0.0695], ["N", 0.6667, 0.3333, 0.0695], ["N", 0.8333, 0.6667, 0.0695], ["N", 0.8333, 0.1667, 0.0695], ["Ga", 0.0, 0.5, 0.1116], ["Ga", 0.1667, 0.8333, 0.1116], ["Ga", 0.0, 0.0, 0.1116], ["Ga", 0.1667, 0.3333, 0.1116], ["Ga", 0.3333, 0.6667, 0.1116], ["Ga", 0.3333, 0.1667, 0.1116], ["Ga", 0.5, 0.5, 0.1116], ["Ga", 0.6667, 0.8333, 0.1116], ["Ga", 0.5, 0.0, 0.1116], ["Ga", 0.6667, 0.3333, 0.1116], ["Ga", 0.8333, 0.6667, 0.1116], ["Ga", 0.8333, 0.1667, 0.1116], ["N", 0.1667, 0.6667, 0.1253], ["N", 0.3333, 1.0, 0.1253], ["N", 0.1667, 0.1667, 0.1253], ["N", 0.3333, 0.5, 0.1253], ["N", 0.5, 0.8333, 0.1253], ["N", 0.5, 0.3333, 0.1253], ["N", 0.6667, 0.6667, 0.1253], ["N", 0.8333, 1.0, 0.1253], ["N", 0.6667, 0.1667, 0.1253], ["N", 0.8333, 0.5, 0.1253], ["N", 0.0, 0.8333, 0.1253], ["N", 1.0, 0.3333, 0.1253], ["Ga", 0.1667, 0.6667, 0.1673], ["Ga", 0.3333, 1.0, 0.1673], ["Ga", 0.1667, 0.1667, 0.1673], ["Ga", 0.3333, 0.5, 0.1673], ["Ga", 0.5, 0.8333, 0.1673], ["Ga", 0.5, 0.3333, 0.1673], ["Ga", 0.6667, 0.6667, 0.1673], ["Ga", 0.8333, 1.0, 0.1673], ["Ga", 0.6667, 0.1667, 0.1673], ["Ga", 0.8333, 0.5, 0.1673], ["Ga", 0.0, 0.8333, 0.1673], ["Ga", 1.0, 0.3333, 0.1673], ["N", 0.0, 0.5, 0.1811], ["N", 0.1667, 0.8333, 0.1811], ["N", 0.0, 0.0, 0.1811], ["N", 0.1667, 0.3333, 0.1811], ["N", 0.3333, 0.6667, 0.1811], ["N", 0.3333, 0.1667, 0.1811], ["N", 0.5, 0.5, 0.1811], ["N", 0.6667, 0.8333, 0.1811], ["N", 0.5, 0.0, 0.1811], ["N", 0.6667, 0.3333, 0.1811], ["N", 0.8333, 0.6667, 0.1811], ["N", 0.8333, 0.1667, 0.1811], ["Ga", 0.0, 0.5, 0.2231], ["Ga", 0.1667, 0.8333, 0.2231], ["Ga", 0.0, 0.0, 0.2231], ["Ga", 0.1667, 0.3333, 0.2231], ["Ga", 0.3333, 0.6667, 0.2231], ["Ga", 0.3333, 0.1667, 0.2231], ["Ga", 0.5, 0.5, 0.2231], ["Ga", 0.6667, 0.8333, 0.2231], ["Ga", 0.5, 0.0, 0.2231], ["Ga", 0.6667, 0.3333, 0.2231], ["Ga", 0.8333, 0.6667, 0.2231], ["Ga", 0.8333, 0.1667, 0.2231], ["N", 0.1667, 0.6667, 0.2369], ["N", 0.3333, 1.0, 0.2369], ["N", 0.1667, 0.1667, 0.2369], ["N", 0.3333, 0.5, 0.2369], ["N", 0.5, 0.8333, 0.2369], ["N", 0.5, 0.3333, 0.2369], ["N", 0.6667, 0.6667, 0.2369], ["N", 0.8333, 1.0, 0.2369], ["N", 0.6667, 0.1667, 0.2369], ["N", 0.8333, 0.5, 0.2369], ["N", 0.0, 0.8333, 0.2369], ["N", 1.0, 0.3333, 0.2369], ["H", 0.3333, 1.0, 0.2588], ["H", 0.1667, 0.1667, 0.2588], ["H", 0.3333, 0.5, 0.2588], ["H", 0.5, 0.8333, 0.2588], ["H", 0.6667, 0.6667, 0.2588], ["H", 0.6667, 0.1667, 0.2588], ["H", 0.8333, 0.5, 0.2588], ["H", 0.0, 0.8333, 0.2588], ["H", 1.0, 0.3333, 0.2588], ["O", 0.0311, 0.1978, 0.6875], ["O", 0.1843, 0.4957, 0.6848], ["Ti", 0.4688, 0.941, 0.7671], ["O", 0.8406, 0.1667, 0.9619], ["Ti", 0.3706, 0.8176, 0.8651], ["Ti", 0.836, 0.9986, 0.939], ["O", 0.3569, 0.7887, 0.902], ["O", 0.3663, 0.6639, 0.6415], ["O", 0.718, 0.2142, 0.7379], ["O", 0.8709, 0.1771, 0.6429], ["Ti", 0.0105, 0.3329, 0.664], ["Zn", 0.1748, 0.8289, 0.8128], ["O", 0.9894, 0.6704, 0.6827], ["Ti", 0.1834, 0.2084, 0.9362], ["Zn", 0.2372, 0.0068, 0.7284], ["O", 0.8597, 0.8783, 0.9119], ["Ti", 0.9657, 0.6653, 0.7571], ["Zn", 0.7459, 0.8645, 0.7832], ["O", 0.6636, 0.8234, 0.6443], ["Ti", 0.4227, 0.5537, 0.9374], ["Zn", 0.0656, 0.0453, 0.7739], ["Zn", 0.2097, 0.0914, 0.832], ["Zn", 0.8194, 0.0032, 0.6657], ["O", 0.548, 0.9887, 0.8592], ["O", 0.5149, 0.5141, 0.9629], ["Zn", 0.1364, 0.2689, 0.7229], ["O", 0.4105, 0.0059, 0.737], ["O", 0.6987, 0.4364, 0.8017], ["O", 0.5829, 0.6129, 0.7469], ["Ti", 0.9277, 0.1297, 0.8352], ["Ti", 0.6792, 0.6714, 0.6645], ["O", 0.0105, 0.041, 0.96], ["O", 0.9158, 0.5346, 0.8513], ["Zn", 0.0049, 0.6515, 0.945], ["O", 0.7177, 0.8548, 0.9612], ["O", 0.4226, 0.7024, 0.8422], ["O", 0.5145, 0.5201, 0.6418], ["Ti", 0.6984, 0.1297, 0.8878], ["Zn", 0.5226, 0.1276, 0.8328], ["O", 0.3117, 0.379, 0.9212], ["O", 0.9837, 0.4651, 0.641], ["Ti", 0.4879, 0.1621, 0.9446], ["O", 0.5199, 0.1561, 0.9065], ["Ti", 0.0181, 0.8355, 0.6673], ["O", 0.4356, 0.4479, 0.7947], ["O", 0.99, 0.2863, 0.7472], ["O", 0.6454, 0.5064, 0.6862], ["O", 0.8162, 0.6895, 0.7672], ["O", 0.1752, 0.3585, 0.6403], ["O", 0.2396, 0.8481, 0.8516], ["O", 0.3037, 0.4412, 0.7359], ["O", 0.8122, 0.4842, 0.7401], ["O", 0.3326, 0.8183, 0.6868], ["O", 0.3436, 0.1743, 0.642], ["Zn", 0.0098, 0.0329, 0.89], ["Zn", 0.8436, 0.4936, 0.6633], ["Ti", 0.9106, 0.3925, 0.7301], ["O", 0.825, 0.8066, 0.6893], ["Zn", 0.5728, 0.0924, 0.7086], ["O", 0.3305, 0.1777, 0.9595], ["Zn", 0.3596, 0.1395, 0.8862], ["O", 0.0718, 0.5729, 0.7357], ["Ti", 0.5005, 0.3252, 0.6668], ["O", 0.164, 0.9854, 0.6876], ["O", 0.7058, 0.028, 0.9162], ["O", 0.4856, 0.6571, 0.6889], ["O", 0.2071, 0.1579, 0.7443], ["O", 0.3466, 0.3497, 0.6803], ["Ti", 0.3303, 0.5017, 0.6649], ["O", 0.9536, 0.3167, 0.8281], ["O", 0.703, 0.2707, 0.8509], ["Zn", 0.1527, 0.6551, 0.6963], ["O", 0.5732, 0.6578, 0.9148], ["O", 0.8432, 0.3186, 0.9076], ["O", 0.7684, 0.5735, 0.9025], ["O", 0.3878, 0.1715, 0.8472], ["Ti", 0.8765, 0.4952, 0.8903], ["O", 0.6623, 0.3624, 0.6429], ["Zn", 0.8052, 0.0957, 0.7482], ["O", 0.0565, 0.8322, 0.7386], ["Zn", 0.1676, 0.1552, 0.6664], ["O", 0.3894, 0.733, 0.7466], ["O", 0.149, 0.8501, 0.6403], ["O", 0.6371, 0.9473, 0.7663], ["Zn", 0.375, 0.5629, 0.8137], ["O", 0.1962, 0.4958, 0.7931], ["O", 0.0305, 0.6052, 0.9068], ["Ti", 0.9617, 0.3116, 0.9399], ["O", 0.3436, 0.8385, 0.7934], ["O", 0.9917, 0.9887, 0.6449], ["O", 0.7804, 0.9737, 0.8199], ["O", 0.3564, 0.6573, 0.9588], ["O", 0.6364, 0.9735, 0.6888], ["O", 0.8584, 0.3538, 0.784], ["Zn", 0.8756, 0.8299, 0.7294], ["O", 0.6348, 0.2989, 0.9614], ["Ti", 0.0269, 0.3404, 0.7897], ["Zn", 0.3303, 0.9957, 0.6624], ["Zn", 0.3337, 0.8132, 0.9408], ["O", 0.4723, 0.9635, 0.6415], ["O", 0.1724, 0.8042, 0.9599], ["O", 0.8232, 0.6803, 0.6417], ["Zn", 0.6488, 0.4957, 0.7265], ["O", 0.4708, 0.001, 0.9605], ["O", 0.1958, 0.0997, 0.9072], ["O", 0.0553, 0.6662, 0.789], ["O", 0.841, 0.6695, 0.958], ["Ti", 0.4365, 0.6167, 0.7295], ["O", 0.0363, 0.1846, 0.7978], ["O", 0.8975, 0.3669, 0.692], ["Zn", 0.2182, 0.654, 0.7701], ["O", 0.9813, 0.4667, 0.9607], ["O", 0.8329, 0.1212, 0.8681], ["O", 0.6401, 0.6989, 0.8073], ["Ti", 0.8257, 0.3953, 0.8264], ["O", 0.4922, 0.1895, 0.6881], ["O", 0.5434, 0.3451, 0.7542], ["O", 0.5546, 0.1309, 0.7904], ["O", 0.886, 0.9736, 0.7536], ["O", 0.1423, 0.9755, 0.8004], ["O", 0.1322, 0.3311, 0.9611], ["Ti", 0.4818, 0.8364, 0.6681], ["Zn", 0.3563, 0.3242, 0.7618], ["Ti", 0.747, 0.6922, 0.9253], ["O", 0.0564, 0.0929, 0.8518], ["Ti", 0.6626, 0.294, 0.7708], ["O", 0.0054, 0.1825, 0.9182], ["Zn", 0.6062, 0.8522, 0.8356], ["Ti", 0.6288, 0.5587, 0.7868]]}, "definitions": "The barrier for holes is the channel's valence edge less the insulator's, and that for electrons is the insulator's conduction edge less the channel's. By our own rule, the glass's valence edge passes over one filled level for every 20 anions, which in oxides usually puts it 0.2 to 0.7 eV under the highest, and with nitrogen can put it further. Its conduction edge passes over up to as many empty levels that are spread over fewer than ten atoms.", "run_times": ["r²SCAN and HSE06 on the channel's crystal (4 atoms): 11 s on 16 vCPUs (Intel Xeon).", "melt, quench and vibrations of the glass with PET-MAD, 6 runs (115 atoms): 2,276 to 3,147 s each on 4 vCPUs (AMD EPYC).", "r²SCAN relaxation of the glass in the DFT code, 6 runs (115 atoms): 285 to 706 s each on 16 vCPUs (AMD EPYC, Intel Xeon).", "levels of the glass in the DFT code, once with HSE06 and twice with dielectric-dependent PBE0, 6 runs (115 atoms): 351 to 687 s each on 16 vCPUs (AMD EPYC, Intel Xeon).", "melt and quench of the insulator on the channel with PET-MAD, 10 runs (297 atoms): 748 to 1,887 s each on 16 vCPUs (AMD EPYC, Intel Xeon).", "r²SCAN relaxation of the stack in the DFT code, 10 runs (387 atoms): 408 to 1,286 s each on 16 vCPUs (Intel Xeon)."]}